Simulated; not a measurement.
{"formula": "IrF3", "space_group": "R-3c", "property": "electric field gradients and quadrupole couplings", "method": {"name": "r²SCAN", "program": "dft", "known_error": "These runs use's own PAW data, which differ from the ground state's."}, "notes": ["The gradients are for atoms at rest. Vzz is the tensor's principal value of largest size. A coupling is the size of eQVzz/h, for the isotope's tabulated quadrupole moment Q (Stone, IAEA, INDC(NDS)-0833, 2021).", "Spin–orbit coupling is left out, which can move the gradients at and beside Ir. In our tests it moved some heavy elements' by next to nothing, and Bi's in Bi₂Se₃ by over half.", "The remaining notes are on the crystal's structure and ground state.", "In our tests on compounds of Rh, Ir, Pd, Pt or Au with oxygen or a halogen, the gap in r²SCAN was typically 30 to 50% narrower than HSE06's, which may itself be too wide."], "values": {"sites": {"Ir": {"Vzz_1e21_V_per_m2": -3.32, "asymmetry": 0.0, "Vzz_axis": "along c", "isotope": "191Ir", "quadrupole_coupling_size_MHz": 65.6, "highest_NQR_line_MHz": 32.8}, "F": {"Vzz_1e21_V_per_m2": 19.1, "asymmetry": 0.65}}}, "structure": {"cell": {"a": 4.942, "c": 13.718}, "sites": [["Ir", "6b", 0, 0, 0], ["F", "18e", 0.3302, 0, 0.25]], "relaxed_in": "r²SCAN", "starting_structure": "a measured one from the Crystallography Open Database"}, "ground_state": {"method": "r²SCAN", "program": "dft", "energy_above_hull_meV_per_atom": 0, "magnetic_order": "none"}, "notes_on_the_results": {"notes": ["By Löwdin's projections in the DFT code, Ir's d orbitals hold 7.12 electrons, and dxy + dx²−y² − (dxz + dyz)/2 − dz² is −0.03, with z along the axis of Vzz. These counts move charge from anions to cations, so they compare only between sites with like neighbours, and to about 0.03 electron. A positive imbalance makes Vzz more positive, but uneven p orbitals, which aren't counted, often outweigh it.", "The gradient at Ir is less sure than the known error says."]}, "run_times": {"this_property": ["r²SCAN single point with electric field gradients (8 atoms, 432 k-points): 7 s on 4 vCPUs (Intel Xeon).", "r²SCAN single point (8 atoms, 432 k-points): 5 s on 4 vCPUs (AMD EPYC).", "Together these used 48 vCPU-seconds."]}}